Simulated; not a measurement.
{"formula": "ZnCrTeO6", "space_group": "P-31c", "property": "phonon spectrum", "method": {"name": "harmonic phonons by finite displacements in r²SCAN", "program": "The DFT code for the forces and phonopy 4.13 for the interpolation, with our own scripts for the force constants and sums", "known_error": "In our tests of r²SCAN on magnetic insulators, mostly with a U, the highest optical frequency at Γ, without any longitudinal shift, was typically 1% from the measured one and at worst 35% (17 crystals), and the entropy, which lacks the spins' part, up to 22% too low (4)."}, "notes": ["The force constants are from frozen waves at 6 distinct wavevectors, on a superlattice that is at least 9 Å across.", "Its magnetic state has less symmetry than its space group, as has any distortion that comes with it, which can split modes, and where it makes two kinds of one named point, the softer is listed.", "The LO–TO splitting is from Born charges and ε∞ found by perturbation theory with PBEsol+U, on the crystal as relaxed in PBEsol+U, with a U of 2.8 eV on Cr, so the longitudinal modes and the highest frequency are less sure than the rest.", "On a superlattice under 10 Å across the displacements may be off by 5% or more, since it has few of the long waves on which they rest.", "The sums over the modes are given whether or not the crystal survives to each temperature, and leave out anharmonicity, thermal expansion and the spins' part.", "An instability between the calculated wavevectors could be missed, as could a weak one to a uniform strain.", "The Debye temperature is that of a Debye spectrum with the same mean frequency, and can lie far from the usual one, which rests on the sound waves.", "The dispersion's lines are in the reciprocal axes of the conventional cell, and run from Γ up to the wave that doubles the primitive cell. A point with * is interpolated, which is least sure for the lowest branches, and can make a real mode imaginary. At ζ = 0 the longitudinal modes have their shift for that direction. On a superlattice under 10 Å across, a low mode with * can be off by half or more, as one was in our test of HfVGe. The moments make some equivalent directions unlike. Each line is only one of those, and its indices don't say which.", "The values leave out spin–orbit coupling.", "The remaining notes are on the crystal's structure and ground state.", "r²SCAN can choose the wrong magnetic order, or give one to a crystal that really has none."], "caution": "The crystal's structure or ground state is in some doubt; see the notes after the results.", "values": {"has_imaginary_modes": false, "highest_frequency_cm-1": 730, "optical_frequencies_at_gamma_cm-1": [71, 79, 106, 119, 134, 136, 151, 157, 167, 168, 189, 231, 241, 286, 289, 289, 312, 319, 339, 341, 361, 362, 381, 383, 398, 400, 406, 459, 465, 495, 499, 504, 505, 516, 521, 541, 549, 572, 579, 589, 609, 623, 630, 635, 657, 679, 680, 681, 689, 700, 730], "frequencies_at_zone_boundary_cm-1": {"A": [46, 46, 49, 49, 96, 96, 126, 126, 145, 145, 163, 163, 200, 200, 257, 257, 260, 260, 302, 302, 327, 327, 354, 354, 377, 377, 391, 391, 403, 403, 463, 463, 503, 503, 507, 507, 517, 517, 547, 547, 575, 575, 598, 598, 633, 633, 664, 664, 683, 683, 691, 691, 721, 721], "M": [82, 93, 105, 106, 114, 117, 121, 126, 148, 156, 165, 185, 215, 226, 236, 257, 263, 266, 273, 298, 310, 319, 321, 325, 342, 359, 383, 383, 409, 432, 463, 467, 507, 512, 514, 522, 542, 546, 553, 554, 596, 600, 602, 608, 619, 626, 630, 652, 682, 684, 688, 699, 704, 725], "L": [89, 89, 104, 104, 119, 119, 124, 124, 153, 153, 169, 169, 224, 224, 244, 244, 267, 267, 285, 285, 311, 311, 329, 329, 345, 345, 383, 383, 422, 422, 464, 464, 509, 509, 522, 522, 544, 544, 557, 557, 587, 587, 607, 607, 617, 617, 652, 652, 677, 677, 697, 697, 714, 714]}, "dispersion_cm-1": {"(ζ, 0, 0)": {"ζ = 0": [0, 0, 0, 71, 79, 106, 121, 134, 136, 157, 162, 167, 168, 190, 231, 243, 286, 289, 289, 312, 319, 339, 361, 362, 374, 383, 388, 398, 400, 406, 459, 465, 495, 499, 505, 512, 516, 541, 549, 566, 572, 589, 609, 617, 623, 635, 646, 657, 679, 681, 681, 689, 714, 730], "ζ = 1/4*": [54, 63, 90, 103, 115, 120, 122, 130, 131, 150, 162, 168, 177, 189, 236, 248, 270, 277, 285, 314, 321, 329, 334, 347, 355, 374, 390, 398, 404, 419, 460, 471, 498, 503, 513, 518, 530, 545, 549, 559, 587, 598, 604, 613, 615, 631, 635, 669, 677, 679, 685, 699, 711, 717], "ζ = 1/2": [82, 93, 105, 106, 114, 117, 121, 126, 148, 156, 165, 185, 215, 226, 236, 257, 263, 266, 273, 298, 310, 319, 321, 325, 342, 359, 383, 383, 409, 432, 463, 467, 507, 512, 514, 522, 542, 546, 553, 554, 596, 600, 602, 608, 619, 626, 630, 652, 682, 684, 688, 699, 704, 725]}, "(ζ, ζ, 0)": {"ζ = 0": [0, 0, 0, 71, 79, 107, 121, 136, 136, 157, 160, 168, 168, 190, 232, 243, 286, 289, 289, 316, 319, 339, 361, 361, 370, 383, 384, 399, 400, 406, 465, 468, 495, 500, 505, 513, 516, 541, 549, 567, 572, 589, 607, 617, 623, 635, 643, 657, 679, 680, 683, 689, 711, 730], "ζ = 1/3*": [94, 105, 110, 116, 122, 123, 135, 135, 153, 158, 174, 177, 204, 210, 234, 248, 254, 262, 285, 294, 310, 319, 338, 346, 356, 359, 362, 367, 414, 426, 474, 477, 485, 490, 514, 518, 554, 558, 562, 575, 594, 604, 606, 615, 619, 629, 638, 641, 672, 682, 690, 690, 715, 720], "ζ = 1/2": [91, 104, 106, 109, 112, 116, 119, 132, 150, 160, 161, 187, 202, 211, 239, 251, 267, 270, 288, 300, 315, 319, 327, 331, 335, 352, 384, 388, 412, 426, 481, 484, 485, 500, 508, 514, 547, 557, 563, 579, 591, 603, 613, 617, 618, 629, 640, 646, 677, 681, 689, 692, 703, 718]}, "(0, 0, ζ)": {"ζ = 0": [0, 0, 0, 71, 79, 119, 119, 136, 141, 151, 167, 168, 189, 196, 231, 241, 286, 289, 289, 313, 319, 339, 341, 361, 362, 381, 383, 398, 400, 406, 460, 465, 495, 504, 505, 509, 516, 521, 541, 557, 572, 579, 589, 610, 630, 635, 657, 671, 679, 680, 689, 695, 700, 730], "ζ = 1/4*": [24, 25, 50, 64, 69, 121, 124, 128, 141, 148, 163, 166, 195, 198, 238, 246, 275, 279, 293, 313, 319, 334, 346, 359, 368, 382, 384, 397, 400, 406, 461, 465, 499, 503, 506, 508, 516, 520, 543, 554, 573, 578, 592, 606, 632, 634, 659, 669, 681, 683, 686, 697, 705, 729], "ζ = 1/2": [46, 46, 49, 49, 96, 96, 126, 126, 145, 145, 163, 163, 200, 200, 257, 257, 260, 260, 302, 302, 327, 327, 354, 354, 377, 377, 391, 391, 403, 403, 463, 463, 503, 503, 507, 507, 517, 517, 547, 547, 575, 575, 598, 598, 633, 633, 664, 664, 683, 683, 691, 691, 721, 721]}}, "density_of_states": {"bin_width_cm-1": 40, "percent_of_modes": [0, 1, 9, 8, 6, 3, 5, 6, 8, 5, 4, 2, 8, 6, 6, 8, 5, 8, 1]}, "mean_frequency_cm-1": 397, "mean_frequency_by_element_cm-1": {"Zn": 136, "Cr": 341, "Te": 243, "O": 475}, "debye_temperature_of_the_mean_frequency_K": 761, "widest_gap_cm-1": 26, "branch_groups": [{"branches": 30, "range_cm-1": [0, 433], "kinetic_energy_percent": {"O": 48, "Zn": 20, "Te": 17, "Cr": 15}}, {"branches": 24, "range_cm-1": [459, 730], "kinetic_energy_percent": {"O": 90}}], "zero_point_energy_meV_per_atom": 73.8, "vibrational_free_energy_meV_per_atom": {"50 K": 74, "100 K": 72, "200 K": 65, "298 K": 50, "600 K": -28, "1000 K": -186}, "vibrational_entropy_J_per_K_mol_atoms": {"50 K": 1.0, "100 K": 4.0, "200 K": 10.8, "298 K": 17.2, "600 K": 31.7, "1000 K": 43.7}, "isochoric_heat_capacity_J_per_K_mol_atoms": {"50 K": 2.4, "100 K": 6.6, "200 K": 13.7, "298 K": 18.1, "600 K": 22.8, "1000 K": 24.1}, "isochoric_specific_heat_at_298_K_J_per_g_K": 0.477, "mean_on_site_force_constant_N_per_m": {"Zn": 83, "Cr": 445, "Te": 690, "O": 240}, "rms_displacement_along_one_axis_at_298_K_Å": {"Zn": 0.09, "Cr": 0.064, "Te": 0.06, "O": 0.075}, "rms_displacement_along_one_axis_at_0_K_Å": {"Zn": 0.046, "Cr": 0.037, "Te": 0.029, "O": 0.053}, "rms_displacement_by_axis_at_298_K_Å": {"Zn": {"c": 0.089, "perpendicular to c": 0.091}, "Cr": {"c": 0.074, "perpendicular to c": 0.059}, "Te": {"c": 0.066, "perpendicular to c": 0.056}, "O": {"c": 0.077, "perpendicular to c": 0.074}}}, "structure": {"cell": {"a": 5.012, "c": 8.952}, "sites": [["Zn", "2b", 0, 0, 0], ["Cr", "2c", "1/3", "2/3", 0.25], ["Te", "2d", "2/3", "1/3", 0.25], ["O", "12i", 0.0026, 0.3572, 0.134]], "relaxed_in": "r²SCAN", "starting_structure": "a calculated one from the Alexandria database"}, "ground_state": {"method": "r²SCAN", "program": "dft", "energy_above_hull_meV_per_atom": 62, "magnetic_order": "ferromagnetic"}, "notes_on_the_results": {"notes": ["The optical frequencies at Γ are without the shift of the longitudinal modes, which takes none above the highest.", "The zone's boundary is listed only where a wave doubles the cell. The softest mode there has 40% of its kinetic energy on Te, 30% on O, 16% on Cr and 15% on Zn, and moves the atoms mostly perpendicular to c.", "The forces are those of its calculated ferromagnetic order at 0 K.", "The remaining notes are on the crystal's structure and ground state.", "A distortion to a lower symmetry strains the crystal by up to 1.3% and shifts atoms by up to 0.08 Å, which is averaged out in the structure that is given.", "Without a U, the gap in r²SCAN of a compound with moments on an open d shell can be several times too narrow."]}, "run_times": {"this_property": ["r²SCAN single point, 134 runs (spin-polarised): from 22 s (18 atoms, 256 k-points) to 5.3 min (36 atoms, 128 k-points) on 16 vCPUs, summing to 3.3 h.", "PBEsol+U single point, 10 runs (18 atoms, spin-polarised): from 9 s (30 k-points, light settings) to 24 s (48 k-points) on 4 vCPUs (AMD EPYC), summing to 2.5 min.", "PBEsol+U single point (18 atoms, 240 k-points, spin-polarised): 18 s on 16 vCPUs (AMD EPYC).", "PBEsol+U search for the lowest filling of the orbitals, 2 runs (18 atoms, 18 k-points, spin-polarised, light settings): 8 to 82 s each on 4 vCPUs (AMD EPYC).", "PBEsol+U relaxation, 2 runs (18 atoms, spin-polarised): 16 s (180 k-points, 2 steps) and 19 s (108 k-points, 9 steps) on 16 vCPUs (AMD EPYC).", "PBEsol+U single point with band energies, 3 runs (18 atoms, 180 k-points, spin-polarised): from 13 s (bands at 15 k-points) to 27 s (bands at 175 k-points) on 16 vCPUs (AMD EPYC), summing to 63 s.", "PBEsol+U DFPT permittivity and Born charges with their ground state (18 atoms, 180 k-points, further k-points of its own for the field's response, spin-polarised): 2.4 min on 16 vCPUs (AMD EPYC).", "phonopy, phonon spectrum and thermal properties from given force constants (18 atoms): 8 s on 4 vCPUs (AMD EPYC).", "phonopy, phonon density of states from given force constants (18 atoms): 4 s on 4 vCPUs (AMD EPYC).", "phonopy, phonon dispersion from given force constants (18 atoms): 2 s on 4 vCPUs (AMD EPYC).", "Together these used 55 vCPU-hours."]}}